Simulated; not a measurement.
{"formula": "RbLaMo2O8", "space_group": "P4/nnc", "property": "band gap under pressure", "method": {"name": "r²SCAN, from cells of slightly less and more volume with the shape and atoms relaxed, at 0 K", "program": "our DFT code", "known_error": "In our tests of r²SCAN on nine mostly stiff crystals without moments, the gap's dE/d ln V was on average 1.0 eV from the measured one and its dE/dP 7 meV per GPa, though a soft crystal's error per GPa can be many times that."}, "notes": ["The remaining notes are on the crystal's structure and ground state.", "In a wide-gap oxide of Ti, V, Nb, Ta, Mo or W, the gap in r²SCAN is typically 0 to 15% below the measured edge of absorption, by our tests."], "values": {"gap_slope_with_pressure_meV_per_GPa": -52.6, "gap_slope_with_log_volume_eV": 2.25, "least_direct_gap_slope_with_log_volume_eV": 2.84, "hydrostatic_bulk_modulus_GPa": 42.8}, "structure": {"origin_choice": 2, "cell": {"a": 6.376, "c": 9.695}, "sites": [["Rb", "2a", 0.25, 0.25, 0.25], ["La", "2b", 0.25, 0.25, 0.75], ["Mo", "4d", 0.25, 0.75, 0], ["O", "16k", 0.0597, 0.6346, 0.1091]], "relaxed_in": "r²SCAN", "starting_structure": "a calculated one from the Materials Project"}, "ground_state": {"method": "r²SCAN", "program": "our DFT code", "energy_above_hull_meV_per_atom": 0, "band_gap_eV": 4.25, "magnetic_order": "none"}, "notes_on_the_results": {"notes": ["With 2% less and more volume (steps of 0.02 in ln V), and the shape and atoms relaxed, the pressure changes by +0.90 and −0.81 GPa, which is a bulk modulus of 42.8 GPa. Each 1% of volume changes a by 0.44% and c by 0.13%.", "The r²SCAN gap changes by −48 meV when squeezed and by +42 meV when stretched, so dE/d ln V is 2.25 eV and dE/dP is −52.6 meV per GPa.", "The least direct gap changes by −57 meV when squeezed and by +57 meV when stretched, so its dE/d ln V is 2.84 eV and its dE/dP is −66.5 meV per GPa.", "The remaining notes are on the crystal's structure and ground state.", "An estimate puts this formula's other structure higher. It rests on a stored DFT result in VASP's r²SCAN, shifted by a fit to the scale of our DFT code's r²SCAN. Only the shift depends on a structure that a learned potential relaxed."]}, "run_times": {"this_property": ["Our DFT code, r²SCAN relaxation in a fixed cell, 5 runs (24 atoms, 96 k-points): from 13 s (1 step) to 26 s (3 steps) on 16 vCPUs (AMD EPYC), summing to 94 s.", "Our DFT code, r²SCAN single point with band energies, 3 runs (24 atoms, 36 k-points): from 8 s (bands at 47 k-points) to 10 s (bands at 48 k-points) on 16 vCPUs (AMD EPYC), summing to 28 s.", "Together these used 33 vCPU-minutes."]}}